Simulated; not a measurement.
{"property": "core-level binding energies and their shifts (XPS)", "surface": "hydroxylated α-Al₂O₃(0001), with 15.3 bridging OH per nm²", "species": "Ru(chd)(CO)3 (tricarbonyl(1,3-cyclohexadiene)ruthenium), adsorbed whole. No atom of it is within bonding distance of the surface, and it has no ordinary hydrogen bond.", "structure_from": "r²SCAN+rVV10 in our DFT code relaxed it, after a search with a learned potential. It's the lowest structure found in which the adsorbate stays whole, and its reactions, which may lead lower, weren't searched for. In that functional it lies at -0.78 eV from the clean slab and the free adsorbate.", "series": ["Core levels after adsorption of compounds of Ru on hydroxylated α-Al₂O₃(0001), with 15.3 bridging OH per nm², changing the ligands", "Core levels after adsorption of Ru(chd)(CO)3 on hydroxylated crystalline oxides, changing the oxide", "Core levels after adsorption of Ru(chd)(CO)3 on the metals, nitrides and oxides that meet in selective deposition, changing the surface"], "slab": "The slab was cut from the bulk crystal, with 4 Al–O₃–Al layers, of which the lowest is held. Each outer Al was replaced by three H. Its back is bare and relaxed. Here its cell has 49 Al, 87 O, 29 H, Ru and 9 C in all, on 1.37 nm², which makes 0.73 of the added species per nm².", "definition": "A binding energy is the energy that takes one electron out of that atom's core shell, with the other electrons relaxed and the nuclei held, as in the main line of an X-ray photoelectron spectrum (XPS). It counts from the clean face's vacuum level, with the substrate's own lines held where they are on the clean face, as spectra are aligned in practice. A measured spectrum counts from the sample's Fermi level, and so lies several eV lower, so it's the distances between the lines here, the substrate's included, that compare with one. A shift is this line less the other, so that a positive one is a higher binding energy. Its initial-state part is the change in the depth of the shell's Kohn–Sham level without a hole, and its final-state part is the rest, which is negative where the hole is better screened. Satellites, multiplets and vibrations are left out.", "method": "Plane-wave PAW DFT in VASP 6.6.1, in r²SCAN, HSE06 and PBEsol, all on that one structure, with a cutoff of 450 eV, real-space projectors, Gaussian smearing of 0.05 eV, the Γ point, and the Coulomb kernel cut off across the vacuum. The PAW files are Al_GW, O, H, Ru and C. Each energy is the difference of two self-consistent total energies, with and without the hole (ΔSCF). The hole is spherical and has no spin, and the rest of the core is frozen. The runs have no spin. The electron leaves the slab. Our own classical correction turns the thin slab, with a hole in every cell, into a thick solid with one hole. It treats the hole as a charge in a layered dielectric (after Komsa and Pasquarello, Phys. Rev. Lett. 110, 095505, 2013), whose permittivity is the slab's own answer to a field in r²SCAN. With a hole the bands' fillings are held, with few or no empty bands, so VASP's warnings of too few bands and of their order are expected. The energy is minimised until a step gains under 3 meV, or for at most 16 steps (twice, if those still gain over 30), in PBEsol from the ground state's orbitals, and then in each other functional from the last one's. That aims at the state which grows out of the ground state, though where the hole pulls an empty level down, electrons can drift into it. Charges are Bader's, from critic2, and count the hole's own. They're only a rough guide to a shift, since a hole makes its atom's basin swell, and the border between two atoms of one element moves easily. So a species' gain of Bader electrons overstates what the hole draws from the slab, most of all where its atom is bonded to the surface. A bond here is a distance within about 0.4 Å of the sum of two covalent radii.", "scale": "The calculation gives only differences, so each functional is made to match one measured line of each element, which no shift depends on: Ru 3d5/2 at 280 eV from the Fermi level in ruthenium (as given by the X-Ray Data Booklet), with HSE06 made to match r²SCAN on RuCp2 gas instead; O 1s at 539.9 eV in H2O gas (as given by Ozaki et al., 2016); C 1s at 290.84 eV in CH4 gas (as given by Wang and Chong, 2025); Al 2p3/2 at 72.7 eV from the Fermi level in aluminium (as given by Preobrajenski et al., 2021), with HSE06 made to match r²SCAN on AlCl3 gas instead. ", "known_errors": "Our lab check was on OH, water and small molecules on oxides, half of them on TiO₂. r²SCAN missed 14 measured shifts between two lines of one element in one sample by 0.30 eV on average, or 11% of their mean size (HSE06 by 0.31 eV and PBEsol by 0.29 eV), and by 1.1 at most, and had the right sign in 14 of the 14 of 0.2 eV or more. It missed 4 distances between lines of unlike elements by 0.34 eV on average, or 0.16% (HSE06 by 0.26 eV and PBEsol by 0.53 eV), and by 0.5 at most. That met our own marks. It had no case like this one, with such a species on this sort of substrate, so these values' errors may be larger. A transition metal's own line in a compound is less sure: r²SCAN missed 6 measured shifts of Ti, Cr, Fe and Co between gases by 0.45 eV on average, or 18% (HSE06 by 0.30 eV). The scale of Ru and Al is set in a metallic crystal, and carries over to other materials less well. On such scales r²SCAN's binding energies of gases were off from measurements by -0.1 to +0.1 eV for Sn, -1.2 to -0.3 eV for Ti, -1.1 to -0.3 eV for Cr, +0.3 to +0.4 eV for Fe and +0.2 to +0.9 eV for Co (at most 0.3%), and no other element was tested. A distance between such a line and another element's has that error too, and shifts between like compounds should be surer. On the molecules by which we chose the PAW files, r²SCAN's shifts differed on average from those of all-electron PySCF, whose whole core relaxes, by 0.34 eV for Ru (5%; 3 molecules; 0.07 eV in the final-state part alone), 0.03 eV for O (2%; 8 molecules; 0.05 eV in the final-state part alone), 0.05 eV for C (1%; 10 molecules; 0.03 eV in the final-state part alone) and 0.15 eV for Al (6%; 6 molecules; 0.09 eV in the final-state part alone). In tests on a few insulators and semiconductors, a line moved by 0.03 eV on average and 0.16 at most with the holes twice as far apart, at the same coverage (21 holes, in PBEsol); by 0.03 eV on average and 0.10 at most with a thicker slab (9 holes, in PBEsol); by 0.01 eV on average and 0.08 at most with a finer k-mesh (15 holes, in PBEsol); by 0.03 eV on average and 0.13 at most with a cutoff of 600 eV and exact projectors (9 holes, in r²SCAN). Between our thin slabs of one compound, the distance of the substrate's own lines from each other varies by up to about 0.4 eV (0.7 in SrTiO₃). No shift of a surface species from a free molecule was checked against measurements, and such a one also has the error of the face's vacuum level. The lines are for this coverage, and include the field of the species in the other cells. In three PBEsol tests outside metals, a quarter of the coverage moved a line by 0.14 to 0.37 eV, or 14 to 27% of the species' change to the vacuum level. A line also depends on its structure: bonds 0.02 Å shorter moved one molecule's Hf 4f by 0.22 eV.", "substrate": {"about": "Its own lines are of a hole on one atom near the clean slab's middle, which is only 4 Å under its outermost atoms, moved by their initial-state shifts to the mean of that element's atoms there.", "binding_energy_eV": {"Al 2p3/2": {"r²SCAN": 77.52, "HSE06": 77.42, "PBEsol": 77.28}, "O 1s": {"r²SCAN": 534.24, "HSE06": 534.16, "PBEsol": 534.34}}, "standard_deviation_of_those_atoms'_levels_in_r²SCAN_eV": {"Al": 0.13, "O": 0.04}, "electronic_permittivity_in_the_slab's_middle_in_r²SCAN": 3.1, "change_of_the_vacuum_level_from_the_clean_face's_in_r²SCAN_eV": 0.19}, "lines": [{"line": "Ru 3d5/2", "atom": "Ru1", "which_is": "Ru in Ru(chd)(CO)3 (which has no bond to the surface), bonded to 7 C", "atoms_like_it_with_itself": 1, "bond_lengths_ang": {"C": "1.90 to 2.23"}, "height_over_the_clean_face's_outermost_heavy_atom_ang": 3.8, "binding_energy_eV": {"r²SCAN": 286.56, "HSE06": 286.42, "PBEsol": 286.36}, "shifts": [{"from": "free Ru(chd)(CO)3's Ru bonded to 7 C", "eV": {"r²SCAN": -0.85, "HSE06": -0.85}, "initial-state_part_in_r²SCAN_eV": -0.13, "final-state_part_in_r²SCAN_eV": -0.72}], "in_r²SCAN": {"bader_charge_without_and_with_the_hole_e": [0.71, 0.34], "species'_gain_of_bader_electrons_with_the_hole": 0.06, "correction_for_the_hole's_images_already_included_eV": 2.76}}, {"line": "O 1s", "atom": "O2", "which_is": "O in Ru(chd)(CO)3 (which has no bond to the surface), bonded to C", "atoms_like_it_with_itself": 3, "bond_lengths_ang": {"C": [1.15]}, "height_over_the_clean_face's_outermost_heavy_atom_ang": 2.8, "binding_energy_eV": {"r²SCAN": 538.29, "HSE06": 538.35, "PBEsol": 538.27}, "shifts": [{"from": "the substrate's own line", "eV": {"r²SCAN": 4.05, "HSE06": 4.19, "PBEsol": 3.93}, "initial-state_part_in_r²SCAN_eV": 4.07, "final-state_part_in_r²SCAN_eV": -0.02}, {"from": "free Ru(chd)(CO)3's O bonded to C", "eV": {"r²SCAN": -0.89, "HSE06": -0.9, "PBEsol": -0.92}, "initial-state_part_in_r²SCAN_eV": -0.13, "final-state_part_in_r²SCAN_eV": -0.76}], "in_r²SCAN": {"bader_charge_without_and_with_the_hole_e": [-1.16, -0.7], "species'_gain_of_bader_electrons_with_the_hole": 0.06, "range_of_the_like_atoms'_initial-state_shifts_from_this_one_eV": [-0.01, 0.04], "correction_for_the_hole's_images_already_included_eV": 2.72}}, {"line": "C 1s", "atom": "C3", "which_is": "C in Ru(chd)(CO)3 (which has no bond to the surface), bonded to H, 2 C and Ru", "atoms_like_it_with_itself": 4, "bond_lengths_ang": {"H": [1.09], "C": [1.43, 1.51], "Ru": [2.23]}, "height_over_the_clean_face's_outermost_heavy_atom_ang": 4.3, "binding_energy_eV": {"r²SCAN": 289.25, "HSE06": 289.26, "PBEsol": 289.39}, "shifts": [{"from": "free Ru(chd)(CO)3's C bonded to H, 2 C and Ru (the one at 290.13 eV in r²SCAN, 1.43, 1.51 and 2.22 Å from its heavy neighbours)", "eV": {"PBEsol": -0.91}, "initial-state_part_in_r²SCAN_eV": -0.18, "final-state_part_in_r²SCAN_eV": -0.7}], "in_r²SCAN": {"bader_charge_without_and_with_the_hole_e": [-0.1, -1.15], "species'_gain_of_bader_electrons_with_the_hole": 0.06, "range_of_the_like_atoms'_initial-state_shifts_from_this_one_eV": [-0.03, 0.29], "correction_for_the_hole's_images_already_included_eV": 2.78}}, {"line": "C 1s", "atom": "C4", "which_is": "C in Ru(chd)(CO)3 (which has no bond to the surface), bonded to O and Ru", "atoms_like_it_with_itself": 3, "bond_lengths_ang": {"O": [1.15], "Ru": [1.91]}, "height_over_the_clean_face's_outermost_heavy_atom_ang": 3.1, "doubt": "Its energy was slow to settle, probably as electrons drifted into a level that the hole pulls down. So every functional's value may include some or all of that transfer, and a measured line may be split, or lie higher. ", "binding_energy_eV": {"r²SCAN": 292.14, "HSE06": 292.57, "PBEsol": 292.1}, "shifts": [{"from": "free Ru(chd)(CO)3's C bonded to O and Ru", "eV": {"r²SCAN": -0.91, "HSE06": -0.91, "PBEsol": -0.94}, "initial-state_part_in_r²SCAN_eV": -0.12, "final-state_part_in_r²SCAN_eV": -0.79}], "in_r²SCAN": {"bader_charge_without_and_with_the_hole_e": [0.97, 0.41], "species'_gain_of_bader_electrons_with_the_hole": 0.07, "range_of_the_like_atoms'_initial-state_shifts_from_this_one_eV": [0.0, 0.06], "correction_for_the_hole's_images_already_included_eV": 2.73}}, {"line": "C 1s", "atom": "C5", "which_is": "C in Ru(chd)(CO)3 (which has no bond to the surface), bonded to 2 H and 2 C", "atoms_like_it_with_itself": 2, "bond_lengths_ang": {"H": [1.09, 1.1], "C": [1.51, 1.54]}, "height_over_the_clean_face's_outermost_heavy_atom_ang": 5.4, "binding_energy_eV": {"r²SCAN": 289.81, "HSE06": 289.8, "PBEsol": 289.84}, "shifts": [{"from": "free Ru(chd)(CO)3's C bonded to 2 H and 2 C", "eV": {"r²SCAN": -0.79, "HSE06": -0.79, "PBEsol": -0.82}, "initial-state_part_in_r²SCAN_eV": -0.19, "final-state_part_in_r²SCAN_eV": -0.6}], "in_r²SCAN": {"bader_charge_without_and_with_the_hole_e": [0.06, -1.06], "species'_gain_of_bader_electrons_with_the_hole": 0.05, "correction_for_the_hole's_images_already_included_eV": 2.87}}], "agreement_of_the_functionals": {"shifts_whose_sign_they_agree_on": 6, "shifts_whose_sign_they_disagree_on": 0, "their_mean_span": "0.07 eV, or 5% of the shifts' mean size"}, "clean_face's_top_atoms'_binding_energies_in_r²SCAN_eV": ["O bonded to H and 2 Al, 0.0 Å deep: 535.89", "O bonded to 4 Al, 2.2 Å deep: 534.48"], "structure": {"about": "In Å, with z along the outward normal. The atoms with lines are numbered, and the rest of the species and the slab's nearest atoms follow.", "cell_ang": [[12.576, 0.0, 0.0], [-6.288, 10.891, 0.0], [0.0, 0.0, 24.0]], "atoms": ["Ru1 0.00 0.00 0.00", "O2 -2.90 0.03 -0.98", "C3 0.12 -2.17 0.51", "C4 -1.80 0.00 -0.66", "C5 2.22 -1.39 1.65", "C 1.04 -2.37 1.69", "C 0.67 -1.95 -0.79", "C 1.76 -1.04 -0.84", "C 2.13 -0.49 0.43", "H 3.17 -1.93 1.61", "H 2.25 -0.78 2.55", "H 1.41 -3.41 1.68", "H 0.48 -2.26 2.62", "H -0.81 -2.73 0.55", "H 0.24 -2.36 -1.70", "H 2.21 -0.74 -1.78", "H 2.85 0.33 0.41", "C -0.38 0.49 1.80", "O -0.56 0.73 2.90", "C 0.27 1.77 -0.68", "O 0.41 2.86 -1.00", "H 0.16 -2.64 -3.80", "H 0.48 -0.22 -2.93", "O 3.00 -0.15 -3.78", "H -3.84 1.09 -2.93", "O -0.59 -3.26 -3.78", "H -0.24 4.20 -2.93", "H -1.84 -1.53 -2.97", "H 1.76 1.59 -2.97", "H 2.68 -3.11 -2.97", "O 0.43 -0.58 -3.82", "H 3.75 0.46 -3.76", "O 2.27 -2.81 -3.79", "H -0.75 2.02 -3.77", "O 1.37 1.86 -3.80", "O -2.23 -1.25 -3.81", "H 1.52 -5.01 -2.93", "O -0.45 4.06 -3.85", "O -4.05 0.95 -3.85", "Al 3.39 -1.68 -4.68", "H -4.34 -1.10 -3.76", "H 5.11 -1.91 -2.93", "O -1.50 1.40 -3.78", "Al 1.61 0.38 -5.02"]}, "run_times": ["the ground state of a slab in VASP, in PBEsol and then r²SCAN and then HSE06, with its answer to a field (175 atoms): 1,940 s on 16 vCPUs (AMD EPYC).", "a core hole of a slab in VASP, in PBEsol and then r²SCAN and then HSE06, 5 runs (175 atoms): 1,181 to 1,960 s each on 16 vCPUs (AMD EPYC, Intel Xeon)."]}